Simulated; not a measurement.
{"formula": "Sc3MnPt4", "space_group": "P4/mmm", "property": "altermagnetism and spin splitting", "method": {"name": "r²SCAN", "program": "dft", "known_error": "Its classing of a given order agreed with a second analysis for all 137 antiferromagnets in our tests, so it is as sure as the calculated order and structure."}, "notes": ["In the calculated order, spins are opposed in half of the Mn–Mn pairs at 3.29 Å and in all at 4.65 Å. The real crystal's pattern can be another.", "The values leave out spin–orbit coupling.", "The remaining notes are on the crystal's structure and ground state.", "r²SCAN can give a metal moments that are too large, or that the real one lacks, and can choose the wrong order."], "caution": "The crystal's structure or ground state is in some doubt; see the notes after the results.", "values": {"is_altermagnet": false, "largest_spin_moment_within_a_sphere_μB": 4.19}, "structure": {"cell": {"a": 3.291, "c": 12.588}, "sites": [["Sc", "1a", 0, 0, 0], ["Sc", "2g", 0, 0, 0.2601], ["Mn", "1b", 0, 0, 0.5], ["Pt", "2h", 0.5, 0.5, 0.1296], ["Pt", "2h", 0.5, 0.5, 0.3842]], "relaxed_in": "r²SCAN", "starting_structure": "a calculated one from the Alexandria database"}, "ground_state": {"method": "r²SCAN", "program": "dft", "energy_above_hull_meV_per_atom": 30, "magnetic_order": "antiferromagnetic"}, "notes_on_the_results": {"notes": ["It isn't an altermagnet, since a translation takes one spin's atoms to the other's, which makes the two spins' bands the same at every k-point. None of the orders that were searched is one.", "The remaining notes are on the crystal's structure and ground state.", "In its magnetic order, a distortion strains the crystal by up to 1.0%, which is averaged out in the structure that is given."]}}